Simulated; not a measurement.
{"formula": "HoRh2Si2", "space_group": "I4/mmm", "property": "orbital make-up of the electronic states", "method": {"name": "r²SCAN, with Löwdin's projections of the states", "program": "our DFT code", "known_error": "In our tests on 61 crystals, our DFT code and VASP agreed within 0.05 eV on a centre and 1 point on a share nine times in ten, but another choice of orbitals often changes a share by 10 to 60% of itself, and typically moves a centre by 0.1 eV, or by 0.3 for an early metal's d and 0.7 for a metal's p."}, "notes": ["Our DFT code projects the states on free atoms' orbitals, made orthogonal by Löwdin's method, and our own script averages over energy, so counts and shares are approximate.", "A shell's centre is the mean energy of the middle 80% of its filled states, over all its element's atoms, and its marks are the means around their 10% and 90% points. Its count includes its share of the bonds, so a formally empty shell has one too.", "Energies are from the Fermi level, and states are counted down to −12 eV, or −17 for Ho 5d and Si 3p. A shell may have gaps between its marks, so its centre is a mean and needn't be a level. Weight in a distant band can pull a mark far out, and the centre too.", "Densities of states are of both spins, and are converged to about 5%, except beside narrow peaks and in dips. Those at the Fermi level are averaged over about 0.1 eV, so beside a steep edge they take in its tail.", "The rest of the states lies in shells that aren't named, such as most elements' outer s, or in no orbital, as between the atoms. Most metals' empty p shells aren't projected on, so their neighbours' counts and shares take in part of that weight.", "The d shell of Ho is wide enough to take in part of the neighbours' states, so its weight in the filled states and at the Fermi level can be too high.", "The remaining notes are on the crystal's structure and ground state.", "Ho is calculated as trivalent, with its 4f electrons held in the core, so their moment and levels are left out. Its PAW file is pslibrary's, regenerated with an added f projector that was set by agreement with VASP."], "structure": {"cell": {"a": 4.028, "c": 9.914}, "sites": [["Ho", "2a", 0, 0, 0], ["Rh", "4d", 0, 0.5, 0.25], ["Si", "4e", 0, 0, 0.3782]], "relaxed_in": "r²SCAN", "starting_structure": "a measured one from the Crystallography Open Database"}, "values": {"filled_shells": {"Ho 5d": {"electrons_per_atom": 2.1, "centre_eV": -3.04, "lower_mark_eV": -8.1, "upper_mark_eV": -0.4}, "Rh 4d": {"electrons_per_atom": 8.4, "centre_eV": -3.49, "lower_mark_eV": -5.8, "upper_mark_eV": -1.7}, "Si 3p": {"electrons_per_atom": 2.8, "centre_eV": -4.09, "lower_mark_eV": -6.8, "upper_mark_eV": -1.2}}, "states_at_the_fermi_level_per_eV_per_atom": 0.42, "mean_states_per_eV_per_atom_in_ranges_from_the_fermi_level": {"−1.5 to 0 eV": 0.42, "−0.3 to 0 eV": 0.38, "0 to 0.3 eV": 0.39, "0 to 1.5 eV": 0.46}, "shares_at_the_fermi_level_percent": {"Rh 4d": 36, "Ho 5d": 31, "Si 3p": 23, "the rest": 10}, "states_at_the_fermi_level_per_eV_per_atom_of_its_element": {"Ho 5d": 0.66, "Rh 4d": 0.39, "Si 3p": 0.24}}, "ground_state": {"method": "r²SCAN", "program": "our DFT code", "energy_above_hull_meV_per_atom": 0, "magnetic_order_without_4f_moments": "none"}, "notes_on_the_results": {"notes": ["Within 1.5 eV of the Fermi level the density of states, per eV and atom and averaged over about 0.1 eV, is highest (0.65) at −1.40 eV. Within 1.5 eV of the Fermi level it is lowest (0.32) at −0.35 eV."]}, "run_times": {"this_property": ["Our DFT code, r²SCAN single point with density of states (5 atoms, 10×10×10 k-mesh, 18×18×18 k-mesh for the density of states): 33 s on 4 vCPUs (AMD EPYC)."]}}